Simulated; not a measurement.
{"formula": "Y6Ga2S", "space_group": "P2_1/c", "property": "electric field gradients and quadrupole couplings", "method": {"name": "r²SCAN", "program": "dft", "known_error": "In our tests on 74 crystals, none a known magnet or with a U, 83 quadrupole couplings lay typically 10% from the measured ones, but small ones can be far off, and in four salts with nearly degenerate d orbitals Fe's Mössbauer splittings were mostly 1.6 to 3 times too large."}, "notes": ["The gradients are for atoms at rest. Vzz is the tensor's principal value of largest size. A coupling is the size of eQVzz/h, for the isotope's tabulated quadrupole moment Q (Stone, IAEA, INDC(NDS)-0833, 2021). A site's number counts its element's sites in the structure's order.", "The remaining notes are on the crystal's structure and ground state.", "r²SCAN can give a metal moments that are too large, or that the real one lacks, and can choose the wrong order."], "caution": "Some of these results are doubtful; see the notes after them.", "values": {"sites": {"Y1": {"Vzz_1e21_V_per_m2": 4.65, "asymmetry": 0.4}, "Y2": {"Vzz_1e21_V_per_m2": -2.43, "asymmetry": 0.41}, "Y3": {"Vzz_1e21_V_per_m2": -5.28, "asymmetry": 0.66}, "Ga": {"Vzz_1e21_V_per_m2": -5.26, "asymmetry": 0.67, "isotope": "69Ga", "quadrupole_coupling_size_MHz": 21.7, "highest_NQR_line_MHz": 11.7}, "S": {"Vzz_1e21_V_per_m2": -1.67, "asymmetry": 0.67, "isotope": "33S", "quadrupole_coupling_size_MHz": 2.81, "highest_NQR_line_MHz": 1.51}}}, "structure": {"cell": {"a": 6.463, "b": 7.726, "c": 11.81, "beta": 124.21}, "sites": [["Y", "4e", 0.0932, 0.1754, 0.4367], ["Y", "4e", 0.2766, 0.6847, 0.4349], ["Y", "4e", 0.3986, 0.039, 0.2613], ["Ga", "4e", 0.1966, 0.1155, 0.756], ["S", "2a", 0, 0, 0]], "relaxed_in": "r²SCAN", "starting_structure": "a calculated one from the Alexandria database"}, "ground_state": {"method": "r²SCAN", "program": "dft", "energy_above_hull_meV_per_atom": 18, "magnetic_order": "ferromagnetic", "kind_of_order_is_decided_in_this_method": false}, "notes_on_the_results": {"notes": ["By Löwdin's projections, Ga's p orbital along the axis of Vzz holds 0.99 electrons, and the two across it 0.94 each on average. These counts move charge from anions to cations, so they compare only between sites with like neighbours, and to about 0.03 electron. In our tests an imbalance of under 0.2 electron followed the gradient poorly.", "At Y1, Y2, Y3 and S, a coarser mesh of k-points may change the gradient by up to a quarter, or by 0.04 × 10²¹ V/m² where it is small.", "The gradients are those of the magnetic state, whose order, uneven filling of the orbitals or slight distortion can give a site a gradient or an asymmetry that the structure's symmetry forbids. Where it makes a site's atoms differ, the largest is given. Vzz runs from −5.26 to −3.66 at Ga, from +2.84 to +4.65 at Y1, from −2.43 to +1.51 at Y2, from −5.28 to +5.16 at Y3 and from −1.67 to −1.57 at S. An NQR line leaves out the hyperfine field of that order, which would split it.", "The remaining notes are on the crystal's structure and ground state.", "The magnetic order is undecided, since the lowest states are too close to rank with confidence.", "In its magnetic order, a distortion strains the crystal by up to 0.3% and shifts atoms by up to 0.06 Å, which is averaged out in the structure that is given."]}, "run_times": {"this_property": ["r²SCAN single point with electric field gradients, 2 runs (18 atoms, spin-polarised): 3.8 min (180 k-points) and 7.0 min (400 k-points) on 16 vCPUs.", "r²SCAN single point (18 atoms, 180 k-points, spin-polarised): 4.4 min on 16 vCPUs (AMD EPYC).", "Together these used 4.1 vCPU-hours."]}}